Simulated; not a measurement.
{"formula": "Fe2VS4", "space_group": "P-1", "property": "plasma frequency and Fermi velocity", "method": {"name": "r²SCAN", "program": "The DFT code and BoltzTraP2 26.3.1", "known_error": "In our tests on 28 metals, its plasma frequencies missed the measured ones by 13% in the median and were mostly too high, most of all in the magnets Fe and FeSn, at 1.7 and 2.6 times the measured."}, "notes": ["BoltzTraP2 interpolated the bands from 485 irreducible k-points. The sums over the Fermi surface are at 300 K, without spin–orbit coupling. The plasma frequency is Drude's, unscreened. All electrons are taken to have one mean free path λ, which isn't calculated. Correlations that make electrons heavier are left out.", "These are the figures of the magnetic order that is given, and can change much with that order.", "The remaining notes are on the crystal's structure and ground state.", "Without a U, r²SCAN can turn an insulating sulfide or selenide with moments into a metal, as r²SCAN did GaV₄S₈ in our tests, though most such metals had no gap in HSE06 either.", "r²SCAN can give a metal moments that are too large, or that the real one lacks, and can choose the wrong order."], "values": {"plasma_frequency_eV": 1.48, "rms_fermi_velocity_1e5_m_per_s": 1.78, "resistivity_times_mean_free_path_1e-16_ohm_m2": 41.5, "lowest_plasma_frequency_eV": 1.16, "highest_plasma_frequency_eV": 1.83, "resistivity_times_mean_free_path_along_best_axis_1e-16_ohm_m2": 28.2, "resistivity_times_mean_free_path_along_worst_axis_1e-16_ohm_m2": 62.3}, "structure": {"cell": {"a": 3.495, "b": 6.028, "c": 6.415, "alpha": 63.61, "beta": 74.92, "gamma": 88.85}, "sites": [["Fe", "2i", 0.3022, 0.3008, 0.4657], ["V", "1a", 0, 0, 0], ["S", "2i", 0.1024, 0.4453, 0.7661], ["S", "2i", 0.3722, 0.0286, 0.2647]], "relaxed_in": "r²SCAN", "starting_structure": "a guess, made by putting other elements into a known structure and scaling its cell"}, "ground_state": {"method": "r²SCAN", "program": "dft", "energy_above_hull_meV_per_atom": 71, "magnetic_order": "antiferromagnetic"}, "notes_on_the_results": {"notes": ["The plasma frequency is 1.83 eV at 16° from the normal to the ac plane, 1.36 at 19° from a and 1.16 at 16° from [10−1], with a root mean square of 1.48. On their own k-mesh, these sums have 0.44 states per eV and atom at the Fermi level.", "The resistivity times λ is 28.2 × 10⁻¹⁶ Ω m² at 14° from the normal to the ac plane, 47.8 at 20° from a and 62.3 at 14° from [10−1], with a harmonic mean of 41.5.", "The remaining notes are on the crystal's structure and ground state.", "The crystal's relaxation began in space group C2/m with 7 atoms in the primitive cell, and didn't keep that symmetry.", "Another structure of this formula, one from the Materials Project in space group Cm, lies 24 meV per atom below the crystal."]}, "run_times": {"this_property": ["r²SCAN single point with band energies, 3 runs (14 atoms, 480 k-points, spin-polarised): from 49 s (bands at 170 k-points) to 69 s (bands at 320 k-points) on 16 vCPUs (AMD EPYC), summing to 3.0 min.", "BoltzTraP2, band interpolation and Boltzmann transport, 2 runs (14 atoms, 12 bands): 3 s (485 irreducible k-points) and 4 s (170 irreducible k-points) on 4 vCPUs (AMD EPYC).", "Together these used 49 vCPU-minutes."]}}